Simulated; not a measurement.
{"formula": "Ba4PtO6", "space_group": "R-3c", "property": "barrier to an ion's migration", "of": {"ion": "Ba", "charge": 2, "mechanism": "interstitial", "path": "the easiest"}, "method": {"name": "r²SCAN in a supercell, on paths from nudged elastic bands in the learned potential PET-MAD", "program": "The DFT code, with UPET 0.3.1 and ASE 3.30 for the paths", "known_error": "For insulators' own interstitials we have compared only four barriers with measurements, and plain r²SCAN was 0.2 to 0.4 eV too low for F in three fluorites, and 0.06 for Ag in AgBr."}, "notes": ["Within one search, any second potential only recalculates the energies, with no atom moved, and its figures aren't given here.", "The values leave out spin–orbit coupling.", "The remaining notes are on the crystal's structure and ground state.", "In our tests on compounds of Rh, Ir, Pd, Pt or Au with oxygen or a halogen, the gap in r²SCAN was typically 30 to 50% narrower than HSE06's, which may itself be too wide."], "values": {"barrier_eV": null}, "structure": {"cell": {"a": 10.244, "c": 12.706}, "sites": [["Ba", "6a", 0, 0, 0.25], ["Ba", "18e", 0.3689, 0, 0.25], ["Pt", "6b", 0, 0, 0], ["O", "36f", 0.0217, 0.1769, 0.4057]], "relaxed_in": "r²SCAN", "starting_structure": "a measured one from the Crystallography Open Database"}, "ground_state": {"method": "r²SCAN", "program": "dft", "energy_above_hull_meV_per_atom": 0, "magnetic_order": "none"}, "notes_on_the_results": {"notes": ["No barrier is given, since with the charge of Ba as a simple ion, the supercell of one of the interstitial's forms has no gap left, so either that isn't its charge or the supercell is too small.", "The search ran in the learned potential PET-MAD, in a supercell of 66 atoms that repeats every 10.2 Å, with the crystal's lattice held. The interstitial is made by adding Ba²⁺, against a uniform background charge.", "As the potential relaxes it in this supercell, without DFT, the interstitial can rest in several forms. Form A is a pair of Ba atoms 3.18 Å apart that share one Ba1 site (1 atom of O has moved 1.5 Å). Form B, which is 0.60 eV higher, is at (0.22, 0.22, 0.25), with 6 O at 2.44 to 2.83 Å and 4 Ba at 2.94 to 3.43 Å. In r²SCAN, form B is the lowest, and form A is 1.60 eV higher.", "Energies are counted from the interstitial's lowest form, and the potential's values, in the same supercell, are in brackets. Those values, all of the potential's other figures below and the lengths of the hops come from structures that the potential relaxed and DFT didn't. The potential's figures are counted from its own lowest form, which it puts 0.60 eV below the one that is lowest in r²SCAN. The interstitial's hop calculated in r²SCAN is one from form A to form A, in which 4 atoms move together, by 3.05, 2.58, 1.83 and 1.48 Å, with its saddle at 0.47 eV (1.25).", "The potential's own energies, on structures that it relaxed and DFT didn't, give 1.25 eV in this supercell. DFT has no energy for the saddle that limits the path, so none of its figures counts as a value.", "The potential's own figures are also in doubt, since the interstitial's forms shift against each other by 0.48 eV between supercells of 66 and 198 atoms."]}, "run_times": {"this_property": ["The learned potential PET-MAD, relaxations and nudged elastic bands for an interstitial's hops, then single points of the smaller cell in PET-OMat (67 atoms, at least 14 paths, minima and saddles relaxed again with 199 atoms): 25 min on 16 vCPUs (AMD EPYC).", "The learned potential PET-MAD, finite-difference Hessian to precondition DFT's steps, 3 runs (67 atoms): 45 to 61 s each on 4 vCPUs (AMD EPYC), summing to 2.7 min.", "r²SCAN single point, 7 runs (67 atoms, 1 k-point, charged cell): 23 to 28 s each on 4 vCPUs (AMD EPYC), summing to 2.9 min.", "Together these used 7.1 vCPU-hours."]}}